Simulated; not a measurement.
{"formula": "Ag3MgF7", "space_group": "C2/m", "property": "phonon spectrum", "method": {"name": "harmonic phonons by finite displacements in r²SCAN", "program": "Our DFT code for the forces and phonopy 4.13 for the interpolation, with our own scripts for the force constants and sums", "known_error": "In our tests of r²SCAN, 11 of 136 crystals with a measured structure had an imaginary mode, and in 7 crystals whose lowest mode was at 20i to 73i cm⁻¹, VASP's lay within 9 cm⁻¹ of it."}, "notes": ["The force constants are from frozen waves at 6 distinct wavevectors, on a superlattice that is at least 10 Å across.", "Its magnetic state has less symmetry than its space group, as has any distortion that comes with it, which can split modes, and where it makes two kinds of one named point, the softer is listed.", "The LO–TO splitting is from Born charges and ε∞ found by perturbation theory in our DFT code with PBEsol+U, on the crystal as relaxed in PBEsol+U, with a U of 5 eV on Ag, so the longitudinal modes and the highest frequency are less sure than the rest.", "The optical frequencies at Γ are without the shift of the longitudinal modes.", "The zone's boundary is listed only where a wave doubles the cell.", "The dispersion's lines are in the reciprocal axes of the conventional cell, and run from Γ up to the wave that doubles the primitive cell. A point with * is interpolated, which is least sure for the lowest branches, and can make a real mode imaginary. At ζ = 0 the longitudinal modes have their shift for that direction.", "A negative frequency is an imaginary one.", "Wavevectors q are in the reciprocal axes of the conventional cell.", "The remaining notes are on the crystal's structure and ground state.", "r²SCAN can choose the wrong magnetic order, or give one to a crystal that really has none."], "caution": "Some of these results are doubtful; see the notes after them.", "structure": {"cell": {"a": 7.498, "b": 7.769, "c": 5.498, "beta": 113.63}, "sites": [["Ag", "2a", 0, 0, 0], ["Ag", "4h", 0, 0.2765, 0.5], ["Mg", "2b", 0, 0.5, 0], ["F", "2c", 0, 0, 0.5], ["F", "4i", 0.3342, 0, 0.2029], ["F", "8j", 0.1381, 0.3042, 0.2402]], "relaxed_in": "r²SCAN", "starting_structure": "a calculated one from the Alexandria database"}, "values": {"has_imaginary_modes": true, "most_imaginary_frequency_cm-1": -64, "most_imaginary_at": "q = (1/2, 1/2, 1/2)", "highest_frequency_cm-1": 508, "optical_frequencies_at_gamma_cm-1": [18, 52, 59, 60, 89, 98, 115, 123, 148, 156, 173, 186, 207, 210, 212, 214, 235, 285, 292, 308, 321, 324, 354, 358, 387, 405, 407, 414, 415, 461], "highest_longitudinal_frequency_at_gamma_cm-1": 508, "frequencies_at_zone_boundary_cm-1": {"q = (1/2, 1/2, 1/2)": [-64, 44, 47, 55, 64, 70, 85, 93, 108, 121, 130, 131, 151, 159, 202, 203, 206, 220, 222, 256, 274, 285, 288, 328, 335, 353, 377, 383, 391, 412, 426, 438, 465], "q = (1, 0, 1/2)": [-64, 33, 46, 62, 68, 70, 87, 93, 105, 118, 119, 137, 142, 158, 185, 212, 216, 241, 242, 266, 272, 292, 302, 319, 330, 355, 374, 384, 392, 403, 421, 437, 463], "q = (1/2, 1/2, 0)": [-62, 49, 49, 54, 73, 78, 80, 90, 109, 117, 134, 142, 151, 158, 177, 204, 213, 231, 234, 247, 289, 290, 304, 309, 350, 351, 369, 379, 408, 413, 414, 427, 450], "q = (1, 0, 0)": [-35, 40, 43, 52, 62, 77, 80, 81, 120, 128, 128, 151, 163, 170, 199, 205, 212, 227, 240, 253, 277, 278, 300, 305, 355, 360, 376, 382, 394, 396, 422, 428, 453], "q = (0, 0, 1/2)": [43, 47, 48, 53, 61, 68, 84, 98, 104, 105, 123, 124, 130, 162, 179, 192, 222, 225, 227, 237, 279, 288, 288, 311, 333, 356, 378, 388, 400, 412, 426, 440, 478]}, "dispersion_cm-1": {"(ζ, 0, 0)": {"ζ = 0": [0, 0, 0, 31, 52, 60, 64, 98, 98, 123, 126, 148, 157, 173, 200, 207, 210, 214, 218, 235, 285, 292, 312, 321, 324, 354, 367, 387, 407, 414, 415, 445, 466], "ζ = 1/2*": [23, 38, 41, 53, 64, 65, 79, 93, 98, 122, 128, 150, 157, 161, 179, 194, 213, 226, 232, 257, 286, 289, 297, 306, 340, 361, 372, 376, 405, 409, 417, 433, 450], "ζ = 1": [-35, 40, 43, 52, 62, 77, 80, 81, 120, 128, 128, 151, 163, 170, 199, 205, 212, 227, 240, 253, 277, 278, 300, 305, 355, 360, 376, 382, 394, 396, 422, 428, 453]}, "(0, ζ, 0)": {"ζ = 0": [0, 0, 0, 18, 52, 59, 64, 89, 98, 115, 123, 148, 156, 186, 191, 207, 212, 212, 214, 235, 285, 308, 316, 321, 345, 354, 358, 389, 405, 407, 414, 461, 464], "ζ = 1/2*": [-58, 38, 39, 50, 58, 73, 82, 105, 112, 116, 119, 136, 171, 178, 186, 201, 218, 225, 233, 235, 292, 295, 305, 309, 347, 353, 372, 386, 400, 404, 414, 445, 457], "ζ = 1": [-35, 40, 43, 52, 62, 77, 80, 81, 120, 128, 128, 151, 163, 170, 199, 205, 212, 227, 240, 253, 277, 278, 300, 305, 355, 360, 376, 382, 394, 396, 422, 428, 453]}, "(0, 0, ζ)": {"ζ = 0": [0, 0, 0, 52, 56, 60, 64, 98, 105, 121, 123, 148, 156, 173, 189, 207, 210, 214, 232, 235, 285, 292, 317, 321, 324, 354, 383, 387, 407, 414, 415, 437, 488], "ζ = 1/4*": [30, 32, 48, 50, 58, 63, 75, 101, 101, 108, 120, 136, 149, 163, 185, 200, 217, 219, 224, 245, 281, 289, 295, 319, 334, 354, 379, 393, 401, 410, 420, 440, 483], "ζ = 1/2": [43, 47, 48, 53, 61, 68, 84, 98, 104, 105, 123, 124, 130, 162, 179, 192, 222, 225, 227, 237, 279, 288, 288, 311, 333, 356, 378, 388, 400, 412, 426, 440, 478]}}, "density_of_states": {"bin_width_cm-1": 40, "percent_of_modes": [2, 15, 11, 10, 7, 10, 5, 11, 6, 8, 9, 3, 0], "percent_imaginary": 2.6}, "mean_frequency_cm-1": null, "zero_point_energy_meV_per_atom": null, "vibrational_entropy_J_per_K_mol_atoms": null, "isochoric_heat_capacity_J_per_K_mol_atoms": null}, "ground_state": {"method": "r²SCAN", "program": "our DFT code", "energy_above_hull_meV_per_atom": 74, "magnetic_order": "antiferromagnetic"}, "notes_on_the_results": {"notes": ["There are imaginary modes at 4 of the 6 wavevectors that were calculated. The lowest calculated mode is 64i cm⁻¹ at q = (1/2, 1/2, 1/2). It has 80% of its kinetic energy on F and 18% on Ag. F moves furthest. So the crystal would distort at 0 K, unless zero-point motion prevents it. Heat can make such a structure stable, which harmonic phonons can't show.", "The sums over the modes don't count as values, since they need every mode to be real. With every imaginary mode, which is 2.6% of all, taken as a real one of the same size, the sums over the zone give a mean frequency of 223 cm⁻¹, a zero-point energy of 41.5 meV per atom, and at 298 K an entropy of 30.5 and a heat capacity of 22.1 J/(K·mol of atoms).", "The forces are those of its calculated antiferromagnetic order at 0 K.", "The remaining notes are on the crystal's structure and ground state.", "The crystal's relaxation began in space group Cm with 11 atoms in the primitive cell, and ended within 0.03 Å of the higher symmetry of space group C2/m.", "Started from a learned potential's guess instead, DFT relaxes the crystal into another form, with space group P-1 and 13.52 Å³ per atom, which is 5 meV per atom lower, and which the energy above the hull doesn't count.", "Without a U, the gap in r²SCAN of a compound with moments on an open d shell can be several times too narrow."]}, "run_times": {"this_property": ["Our DFT code, r²SCAN single point, 162 runs (spin-polarised): from 20 s (11 atoms, 384 k-points) to 2.1 min (22 atoms, 192 k-points) on 16 vCPUs, summing to 2.3 h.", "Our DFT code, PBEsol+U single point, 4 runs (11 atoms, spin-polarised): from 10 s (36 k-points, light settings) to 16 s (60 k-points) on 4 vCPUs (AMD EPYC), summing to 51 s.", "Our DFT code, PBEsol+U single point (11 atoms, 245 k-points, spin-polarised): 23 s on 16 vCPUs (AMD EPYC).", "Our DFT code, PBEsol+U search for the lowest filling of the orbitals, 2 runs (11 atoms, 18 k-points, spin-polarised, light settings): 8 to 9 s each on 4 vCPUs (AMD EPYC).", "Our DFT code, PBEsol+U relaxation (11 atoms, 60 k-points, spin-polarised, 11 steps): 18 s on 16 vCPUs (AMD EPYC).", "Our DFT code, PBEsol+U single point with band energies, 3 runs (11 atoms, 245 k-points, spin-polarised): from 17 s (bands at 70 k-points) to 34 s (bands at 217 k-points) on 16 vCPUs (AMD EPYC), summing to 71 s.", "Our DFT code, PBEsol+U DFPT permittivity and Born charges with their ground state (11 atoms, 144 k-points, further k-points of its own for the field's response, spin-polarised): 52 s on 16 vCPUs (AMD EPYC).", "phonopy, phonon spectrum and thermal properties from given force constants (11 atoms): 3 s on 4 vCPUs (AMD EPYC).", "phonopy, phonon density of states from given force constants (11 atoms): 2 s on 4 vCPUs (AMD EPYC).", "phonopy, phonon dispersion from given force constants (11 atoms): 2 s on 4 vCPUs (AMD EPYC).", "Together these used 38 vCPU-hours."]}}